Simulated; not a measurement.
{"formula": "La2YAlC", "space_group": "P4/mmm", "property": "optical response and colour of a metal", "method": {"name": "r²SCAN", "program": "dft", "known_error": "In our tests on 21 metals, its reflectance near 633 nm missed the measured one by 4 percentage points in the median, but by 19 to 28 in copper, TiN and AuAl₂, and in an earlier test by 38 in VN."}, "notes": ["The spectrum is that of independent particles, without local fields or spin–orbit coupling. The free electrons' damping isn't calculated, but taken as 0.1 eV. The transitions between bands are smeared by 0.1 eV, and their lifetimes, which would smooth peaks and dips, are left out.", "A reflectance is a flat surface's at normal incidence, and the colour is that of its mirror reflection in daylight. They and ε are means over polarisations. The film is free-standing and has that mean ε, and the sunlight is AM1.5G. The sphere is far smaller than the wavelength, and a value for a range is a mean over photon energy.", "r²SCAN misplaces the f levels of La, so the transitions from or to them are unreliable.", "The lowest plasmon is taken as the first energy at which ε₁ rises through zero with an ε₂ under 2, or under 5 if that zero is sharp. The strongest peak of energy loss can lie far higher. Over 8 eV ε₁ often grazes zero, so the plasmon can be many eV wide, and another zero could have counted. Its energy hasn't been tested against measurement."], "structure": {"cell": {"a": 5.22, "c": 4.931}, "sites": [["La", "2e", 0, 0.5, 0.5], ["Y", "1a", 0, 0, 0], ["Al", "1c", 0.5, 0.5, 0], ["C", "1b", 0, 0, 0.5]], "relaxed_in": "r²SCAN", "starting_structure": "a calculated one from the Alexandria database"}, "values": {"unscreened_plasma_energy_of_free_electrons_eV": 1.65, "polarisation_of_plasmon_and_onset": "none, as they are those of the mean ε", "lowest_plasmon_eV": 12.02, "interband_onset_eV": null, "reflectance_percent": {"450 nm": 46, "550 nm": 53, "633 nm": 51, "650 nm": 50}, "permittivity_at_633_nm": {"ε1": 3.8, "ε2": 20}, "interband_ε2": {"0.5 eV": 30, "0.75 eV": 25, "1 eV": 22, "1.25 eV": 22, "1.5 eV": 22, "2 eV": 20, "3 eV": 11, "5 eV": 7.7}, "colour_CIELAB": {"L*": 77, "a*": -2, "b*": 5, "C*": 6}, "sunlight_absorbed_by_an_opaque_piece_percent": 50, "daylight_through_a_10_nm_film_percent": 26, "width_of_hyperbolic_range_eV": 0.0, "absorption_of_a_small_sphere_in_water_um2_per_um3": {"400 to 700 nm": 18, "700 to 1350 nm": 5.3}, "mean_interband_ε2_from_800_to_2500_nm": 24}, "ground_state": {"method": "r²SCAN", "program": "dft", "energy_above_hull_meV_per_atom": 61, "magnetic_order": "none"}, "notes_on_the_results": {"notes": ["The free electrons' plasma energy is 1.65 eV (1.7 across c and 1.6 along c). The mean ε₁ first rises through zero at 0.31 eV, but with an ε₂ of 45 that is too damped to count as a plasmon. The lowest zero that is sharp, or has little loss, is the plasmon at 12.02 eV. By axis, the lowest plasmons are: 7.39 eV (a zero at 0.33 eV is too damped) across c and none under 8 eV (a zero at 0.28 eV is too damped) along c.", "Up to 8 eV, the mean ε₂ of the transitions between bands has a local peak of 8.6 at 4.7 eV. It is already over 1 at 0.3 eV, the lowest energy that is looked at, so no onset is given. A clear window, in which it stays under 1 just above the plasmon, is looked for only where the plasmon lies under 5 eV.", "At 633 nm, depending on the polarisation, it reflects 52% across c and 47% along c, a contrast of 6 points by the unrounded values.", "The absorption of a small sphere of it in water has no strong, clear peak between 0.5 and 5 eV, but rises to 70 μm² per μm³ by 5 eV. The sphere's plasmon needs ε₁ near −3.5 and a small ε₂.", "From 2.07 eV to 2.75 eV, ε₁ is negative for one polarisation and positive for another, and that is the widest of several such stretches. But to count as hyperbolic it has to be larger in size than ε₂ in both, and no such range is 0.05 eV wide. Within that stretch it comes nearest at 2.19 eV, where ε is −2.7 + 19i across c and 2.5 + 17i along c."]}, "run_times": {"this_property": ["r²SCAN single point with independent-particle optics (5 atoms, 432 k-points, 89 bands, k·p interpolation between the k-points): 56 s on 4 vCPUs (AMD EPYC)."]}}